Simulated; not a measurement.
{"material": "amorphous Hf₀.₉Sc₀.₁O₁.₆₇N₀.₁₉ on GaN", "family": "amorphous insulators on GaN and silicon carbide", "design": {"channel": "GaN", "host": "Hf", "guest": "Sc", "share": 0.1, "nitrogen": 0.1}, "what": "band alignment of amorphous Hf₀.₉Sc₀.₁O₁.₆₇N₀.₁₉ on GaN(0001)", "method": "The line-up is the mean of 10 stacks in r²SCAN, and the insulator's edges are the median of 6 vibrating cells in dielectric-dependent PBE0. All were quenched with the learned potential PET-MAD. The channel's edges are HSE06's, with spin–orbit coupling. The code is our DFT code, but for the channel's lattice and spin–orbit shift and the permittivity, which are VASP's. The interfaces are abrupt, with no interlayer. A stack has a gap if r²SCAN gives it over 0.3 eV at its one k-point. The others are averaged in, and the barriers are unsound if they are the majority. The optical permittivity is from r²SCAN in VASP.", "check_against_measurements": {"summary": "Barriers for holes were compared with 18 photoemission values from three groups, mostly of simple oxides on GaN. A change of insulator within one group's values was 0.63 eV off, against 1.03 eV for predicting no change, but among the metal oxides alone it was hardly better than predicting no change. Barriers for electrons failed the same check (1.6 eV off, no better than no change), and oxynitrides, the interface's own dipole and the other properties are unchecked.", "properties": {"barrier for holes": {"bar": "missed, with an error in a change of 0.63 eV, where 0.5 was allowed and predicting no change gives 1.03", "least_change_taken_as_resolved": "0.65 eV"}}, "failed": {"barrier for electrons": "an error in a change of 1.63 eV, against a bar of 0.50 and 1.60 for predicting no change"}}, "known_limit": "Against 12 measured cases on GaN and SiC, ten of this method's conduction edges were within about 0.8 eV, as often high as low. MgO's was about 3 eV too low, and that of an oxide of Al and Ti 1.5 eV too high. So a change in the barrier for electrons between insulators was no better than predicting none.", "caveats": ["By our own rule, a cell is partly crystallised if its cations' strongest Bragg peak is over half a perfect crystal's. Glassy ones have 0.15 to 0.4 of it, and some lie between.", "The hybrid's gaps of these glasses can miss those of real films by about 2 eV either way. Silica's is 9.9 eV against a measured 8.9 (Afanas'ev and Stesmans, 2000), and MgO's barriers on GaN are 2.3 eV for holes and 0.1 for electrons, against a measured 1.2 and 2.8 (Supardan and colleagues, 2019)."], "against_photoemission": "This very pair wasn't compared. In the check's HfO₂ on GaN, the barrier for holes is 0.31 eV above the median of 2 series of measurements (whose values span 1.3 eV). Nitrogen moves the valence edge, and this design may miss by another amount.", "percent_of_stacks_with_a_gap": 100.0, "channel_gap_ev": 3.154, "values": {"electron_barrier_ev": 1.553, "hole_barrier_ev": 0.54, "insulator_gap_ev": 5.246, "density_g_cm3": 8.614, "optical_permittivity": 4.383}, "standard_errors_of_sampling": {"electron_barrier_ev": 0.103, "hole_barrier_ev": 0.112, "insulator_gap_ev": 0.08, "density_g_cm3": 0.048, "optical_permittivity": 0.028}, "partly_crystallised_but_counted_with_the_rest": {"stacks": "3 of 10", "cells_of_the_glass": "0 of 6"}, "definitions": "The barrier for holes is the channel's valence edge less the insulator's, and that for electrons is the insulator's conduction edge less the channel's. By our own rule, the glass's valence edge passes over one filled level for every 20 anions, which in oxides usually puts it 0.2 to 0.7 eV under the highest, and with nitrogen can put it further. Its conduction edge passes over up to as many empty levels that are spread over fewer than ten atoms.", "run_times": ["r²SCAN and HSE06 on the channel's crystal in our DFT code (4 atoms): 11 s on 16 vCPUs (Intel Xeon).", "melt, quench and vibrations of the glass with PET-MAD, 6 runs (103 atoms): 1,043 to 2,090 s each on 4 vCPUs (AMD EPYC, Intel Xeon).", "r²SCAN relaxation of the glass in our DFT code, 6 runs (103 atoms): 337 to 747 s each on 16 vCPUs (AMD EPYC, Intel Xeon).", "levels of the glass in our DFT code, once with HSE06 and twice with dielectric-dependent PBE0, 6 runs (103 atoms): 491 to 1,050 s each on 16 vCPUs (AMD EPYC, Intel Xeon).", "melt and quench of the insulator on the channel with PET-MAD, 10 runs (285 atoms): 901 to 3,392 s each on 16 vCPUs (AMD EPYC, Intel Xeon).", "r²SCAN relaxation of the stack in our DFT code, 10 runs (375 atoms): 395 to 2,029 s each on 16 vCPUs (AMD EPYC, Intel Xeon)."]}